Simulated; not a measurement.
{"formula": "RbCaGaTe3", "space_group": "Cmcm", "property": "orbital make-up of the electronic states", "method": {"name": "r²SCAN+rVV10, with Löwdin's projections of the states", "program": "our DFT code", "known_error": "In our tests on 61 crystals, our DFT code and VASP agreed within 0.05 eV on a centre and 1 point on a share nine times in ten, but another choice of orbitals often changes a share by 10 to 60% of itself, and typically moves a centre by 0.1 eV, or by 0.3 for an early metal's d and 0.7 for a metal's p."}, "notes": ["Our DFT code projects the states on free atoms' orbitals, made orthogonal by Löwdin's method, and our own script averages over energy, so counts and shares are approximate.", "A shell's centre is the mean energy of the middle 80% of its filled states, over all its element's atoms, and its marks are the means around their 10% and 90% points. Its count includes its share of the bonds, so a formally empty shell has one too.", "Energies are from the valence-band top, and states are counted down to −17 eV. A shell may have gaps between its marks, so its centre is a mean and needn't be a level. Weight in a distant band can pull a mark far out, and the centre too.", "The shares of the highest filled and the lowest empty state are means over any states that are degenerate with them. Those within 0.3 eV can differ, since a flatter band nearby can outweigh that state.", "The rest of the states lies in shells that aren't named, such as most elements' outer s, or in no orbital, as between the atoms. Most metals' empty p shells aren't projected on, so their neighbours' counts and shares take in part of that weight.", "The empty d shell of Ca is projected on for the shares, and not for the counts.", "The d shell of Ca is wide enough to take in part of the neighbours' states, so its weight in the filled states can be too high.", "These states are calculated without spin–orbit coupling, which would split Rb 4p and Te 5p.", "The remaining notes are on the crystal's structure and ground state.", "Without spin–orbit coupling, a narrow gap in r²SCAN+rVV10 of a compound of Sb, Te, Hg or Tl can be too wide as well as too narrow.", "With spin–orbit coupling a gap in r²SCAN+rVV10 is usually too narrow, so it needn't be nearer the real one than the gap without."], "values": {"filled_shells": {"Rb 4p": {"electrons_per_atom": 6.0, "centre_eV": -11.2, "lower_mark_eV": -11.5, "upper_mark_eV": -10.8}, "Ga 4s": {"electrons_per_atom": 1.2, "centre_eV": -6.81, "lower_mark_eV": -11.4, "upper_mark_eV": -5.2}, "Ga 4p": {"electrons_per_atom": 2.0, "centre_eV": null, "lower_mark_eV": null, "upper_mark_eV": -2.0}, "Te 5s": {"electrons_per_atom": 1.8, "centre_eV": -10.46, "lower_mark_eV": -11.5, "upper_mark_eV": -7.5}, "Te 5p": {"electrons_per_atom": 4.8, "centre_eV": -1.77, "lower_mark_eV": -3.8, "upper_mark_eV": -0.6}}, "shares_within_0.3_eV_of_the_valence_band_top_percent": {"Te 5p": 96, "Ca 3d": 1, "the rest": 2}, "shares_within_0.3_eV_of_the_conduction_band_bottom_percent": {"Ga 4s": 32, "Te 5p": 30, "Ga 4p": 16, "Te 5s": 6, "Ca 3d": 5, "the rest": 11}, "shares_of_the_highest_filled_state_percent": {"Te 5p": 98, "Ga 4p": 1, "the rest": 2}, "shares_of_the_lowest_empty_state_percent": {"Ga 4s": 32, "Te 5p": 24, "Ga 4p": 16, "Te 5s": 9, "Ca 3d": 6, "the rest": 13}}, "structure": {"cell": {"a": 4.395, "b": 16.002, "c": 12.035}, "sites": [["Rb", "4c", 0, 0.2568, 0.25], ["Ca", "4a", 0, 0, 0], ["Ga", "4c", 0, 0.5471, 0.25], ["Te", "4c", 0, 0.9412, 0.25], ["Te", "8f", 0, 0.3676, 0.5679]], "relaxed_in": "r²SCAN+rVV10", "starting_structure": "a calculated one from the Open Quantum Materials Database"}, "ground_state": {"method": "r²SCAN+rVV10", "program": "our DFT code", "energy_above_hull_meV_per_atom": 34, "magnetic_order": "none"}, "notes_on_the_results": {"notes": ["Part of Ga 4p lies far down, among the s bands, which pull its lower mark down to −10.7 eV, and can pull its centre too, which comes out at −4.56 eV, so neither is given as a value.", "The highest energy at which Rb 4p holds most of the states is −10.92 eV, with no empty range between that and the next filled states."]}, "run_times": {"this_property": ["Our DFT code, r²SCAN+rVV10 single point with density of states, 2 runs (12 atoms, 147 k-points, 845-point k-mesh for the density of states): 68 to 73 s each on 16 vCPUs (Intel Xeon).", "Of these, the runs added for the analysis of the shells (methods run: r²SCAN+rVV10) used 18 vCPU-minutes.", "Of these, the runs added for the analysis of the band edges (methods run: r²SCAN+rVV10) used 19 vCPU-minutes.", "A calculation may also rest on runs that weren't added for it."]}}